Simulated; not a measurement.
{"formula": "Sr2Pt3Zn6", "space_group": "P-62m", "property": "electric field gradients and quadrupole couplings", "method": {"name": "r²SCAN", "program": "dft", "known_error": "These runs use's own PAW data, which differ from the ground state's."}, "notes": ["The gradients are for atoms at rest. Vzz is the tensor's principal value of largest size. A coupling is the size of eQVzz/h, for the isotope's tabulated quadrupole moment Q (Stone, IAEA, INDC(NDS)-0833, 2021). A site's number counts its element's sites in the structure's order.", "Spin–orbit coupling is left out, which can move the gradients at and beside Pt. In our tests it moved some heavy elements' by next to nothing, and Bi's in Bi₂Se₃ by over half.", "We haven't compared a gradient at Pt with measurement, so the known error doesn't cover it."], "caution": "Some of these results are doubtful; see the notes after them.", "values": {"sites": {"Sr": {"Vzz_1e21_V_per_m2": -1.67, "asymmetry": 0.0, "isotope": "87Sr", "quadrupole_coupling_size_MHz": 12.3, "highest_NQR_line_MHz": 2.05}, "Pt": {"Vzz_1e21_V_per_m2": -18.5, "asymmetry": 0.39, "Vzz_axis": "at right angles to c (towards a neighbouring Zn)"}, "Zn1": {"Vzz_1e21_V_per_m2": 6.53, "asymmetry": 0.2, "isotope": "67Zn", "quadrupole_coupling_size_MHz": 19.3, "highest_NQR_line_MHz": 5.73}, "Zn2": {"Vzz_1e21_V_per_m2": 6.6, "asymmetry": 0.41, "isotope": "67Zn", "quadrupole_coupling_size_MHz": 19.5, "highest_NQR_line_MHz": 5.66}}}, "structure": {"cell": {"a": 7.73, "c": 4.178}, "sites": [["Sr", "2c", "1/3", "2/3", 0], ["Pt", "3g", 0.3744, 0, 0.5], ["Zn", "3f", 0.189, 0, 0], ["Zn", "3g", 0.712, 0, 0.5]], "relaxed_in": "r²SCAN", "starting_structure": "a calculated one from the Alexandria database"}, "ground_state": {"method": "r²SCAN", "program": "dft", "energy_above_hull_meV_per_atom": 71, "magnetic_order": "none"}, "notes_on_the_results": {"notes": ["By Löwdin's projections in the DFT code, Pt's d orbitals hold 9.36 electrons, and dxy + dx²−y² − (dxz + dyz)/2 − dz² is 0.00, with z along the axis of Vzz. These counts move charge from anions to cations, so they compare only between sites with like neighbours, and to about 0.03 electron. A positive imbalance makes Vzz more positive, but uneven p orbitals, which aren't counted, often outweigh it.", "The gradient at Pt is what is left of large parts that cancel.", "At Sr, Zn1 and Zn2, a coarser mesh of k-points may change the gradient by up to a quarter, or by 0.04 × 10²¹ V/m² where it is small."]}, "run_times": {"this_property": ["r²SCAN single point with electric field gradients (11 atoms, 1,215 k-points): 44 s on 4 vCPUs (Intel Xeon).", "r²SCAN single point with electric field gradients on a coarser k-mesh as a check (11 atoms, 588 k-points): 25 s on 4 vCPUs (Intel Xeon).", "r²SCAN single point (11 atoms, 588 k-points): 47 s on 4 vCPUs (AMD EPYC).", "Together these used 7.7 vCPU-minutes."]}}